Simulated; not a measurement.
{"formula": "Ca3SnTe4", "space_group": "Cmmm", "property": "effective masses", "method": {"name": "r²SCAN+rVV10 without spin–orbit coupling or phonons, as the bare bands' conductivity masses, averaged over each edge's carriers at 300 K", "program": "The DFT code and BoltzTraP2 26.3.1", "known_error": "In our tests against HSE06 with spin–orbit coupling, r²SCAN's mean masses were 8% off for the electrons of 12 semiconductors and 13% off for the holes of nine, which were mostly too light."}, "notes": ["A carrier's mass is the harmonic mean over directions.", "The distance to the next band is the least at one k-point, among the states within 0.1 eV of the edge.", "Spin–orbit coupling on its heavy atoms can change the masses markedly.", "Coordinates of k are in the reciprocal axes of the conventional cell.", "The remaining notes are on the crystal's structure and ground state.", "The gap in r²SCAN+rVV10 is typically 20 to 30% too narrow, by our tests."], "structure": {"cell": {"a": 9.014, "b": 12.731, "c": 4.491}, "sites": [["Ca", "2a", 0, 0, 0], ["Ca", "4f", 0.25, 0.25, 0.5], ["Sn", "2b", 0.5, 0, 0], ["Te", "4h", 0.2492, 0, 0.5], ["Te", "4i", 0, 0.2498, 0]], "relaxed_in": "r²SCAN+rVV10", "starting_structure": "a calculated one from the Alexandria database"}, "values": {"electron_mass_mₑ": 0.41, "electron_masses_by_direction_mₑ": {"along c": 0.33, "along a": 0.36, "along b": 0.63}, "electron_density_of_states_mass_mₑ": 0.67, "effective_density_of_conduction_states_at_300_K_per_cm3": 1.4e+19, "conduction_bottom_at": "Γ", "distance_to_the_next_conduction_band_eV": 0.01, "hole_mass_mₑ": 1.2, "hole_masses_by_direction_mₑ": {"along a": 0.57, "along c": 1.8, "along b": 9.0}, "hole_density_of_states_mass_mₑ": 3.6, "effective_density_of_valence_states_at_300_K_per_cm3": 1.7e+20, "valence_top_at": "near k = (0.59, 0.02, 0)", "distance_to_the_next_valence_band_eV": 0.55}, "ground_state": {"method": "r²SCAN+rVV10", "program": "dft", "energy_above_hull_meV_per_atom": 29, "magnetic_order": "none"}, "run_times": {"this_property": ["r²SCAN+rVV10 single point with band energies, 2 runs (8 atoms, 32 k-points): 9 s (bands at 1 k-point) and 15 s (bands at 48 k-points) on 4 vCPUs (AMD EPYC).", "r²SCAN+rVV10 single point with band energies, 5 runs (8 atoms, 32 k-points): from 9 s (bands at 275 k-points) to 25 s (bands at 320 k-points) on 16 vCPUs, summing to 68 s.", "BoltzTraP2, band interpolation and Boltzmann transport (8 atoms, 4 bands, 795 irreducible k-points): 34 s on 4 vCPUs (AMD EPYC).", "Together these used 22 vCPU-minutes."]}}